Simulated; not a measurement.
{"formula": "ScCu3Zn6", "space_group": "P2_1/c", "property": "Bader charges", "method": {"name": "r²SCAN, with Bader's analysis of the density", "program": "our DFT code", "known_error": "In our tests on over 100 crystals, our DFT code's and VASP's mean charges of an element differed by 0.01 e in the median, and by about 0.3 e at most, in perchlorates, where our DFT code's match a calculation with all the electrons."}, "notes": ["Sites are numbered by element in the order of the structure's list, and are given only where an element's atoms differ by 0.05 e or more.", "A Bader charge is not an oxidation state: in a salt it's usually smaller, and in an alloy it also counts how the atoms share the space.", "Our own script averages the atoms' charges, and gives any maximum of the density on a bond between two like atoms of a non-metal or metalloid to those atoms.", "Electrons between the atoms, as in an electride, count as an atom's unless the density has a maximum there."], "structure": {"cell": {"a": 6.401, "b": 6.371, "c": 8.077, "beta": 119.33}, "sites": [["Sc", "2a", 0, 0, 0], ["Cu", "2b", 0.5, 0, 0], ["Cu", "4e", 0.2267, 0.19, 0.4181], ["Zn", "4e", 0.1384, 0.0235, 0.6738], ["Zn", "4e", 0.2618, 0.6805, 0.8745], ["Zn", "4e", 0.4718, 0.1906, 0.263]], "relaxed_in": "r²SCAN", "starting_structure": "a calculated one from the Alexandria database"}, "values": {"mean_charges_e": {"Sc": 1.57, "Cu": -0.41, "Zn": -0.06}, "charges_of_unlike_sites_e": {"Cu1": -0.35, "Cu2": -0.44, "Zn1": 0.0, "Zn2": -0.16, "Zn3": -0.01}, "mean_basin_volumes_Å3": {"Sc": 12.0, "Cu": 14.3, "Zn": 14.8}}, "ground_state": {"method": "r²SCAN", "program": "our DFT code", "energy_above_hull_meV_per_atom": 56, "magnetic_order": "none"}, "run_times": {"this_property": ["Our DFT code, r²SCAN single point with Bader charges (20 atoms, 300 k-points): 74 s on 16 vCPUs (Intel Xeon)."]}}